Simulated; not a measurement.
{"formula": "Ti2CrFeIr2Al2", "space_group": "P-4m2", "property": "Mössbauer parameters", "of": {"nucleus": "193Ir"}, "method": {"name": "r²SCAN", "program": "dft", "known_error": "These runs use the DFT code's usual PAW data, as the ground state did."}, "notes": ["The hyperfine field rests on the calculated magnetic order, leaves out its orbital and dipolar parts, which can be as large, and isn't given as a value. It has hardly been tested at this nucleus, and may be several times off.", "Spin–orbit coupling is left out, which can move the gradients at and beside Ir. In our tests it moved some heavy elements' by next to nothing, and Bi's in Bi₂Se₃ by over half.", "The gradients are those of the magnetic state, whose order, uneven filling of the orbitals or slight distortion can give a site a gradient or an asymmetry that the structure's symmetry forbids.", "A range runs over a site's atoms, which the magnetic state makes differ.", "The remaining notes are on the crystal's structure and ground state.", "r²SCAN puts the magnetic metals Cr, Fe and Co too low in energy beside many of their compounds, so one that has been made can seem unstable, most of all where that element is among its competing phases.", "r²SCAN can give a metal moments that are too large, or that the real one lacks, and can choose the wrong order."], "structure": {"cell": {"a": 4.274, "c": 6.083}, "sites": [["Ti", "2g", 0, 0.5, 0.2623], ["Cr", "1a", 0, 0, 0], ["Fe", "1c", 0.5, 0.5, 0.5], ["Ir", "1b", 0.5, 0.5, 0], ["Ir", "1d", 0, 0, 0.5], ["Al", "2g", 0, 0.5, 0.7413]], "relaxed_in": "r²SCAN", "starting_structure": "a calculated one from the Open Quantum Materials Database"}, "values": {"sites": {"Ir1": {"isomer_shift_mm_per_s": 0.68, "quadrupole_splitting_mm_per_s": {"from": 0.18, "to": 0.55}, "Vzz_1e21_V_per_m2": {"from": 1.17, "to": 3.58}, "asymmetry": 0, "Vzz_axis": "along c", "contact_hyperfine_field_T": null}, "Ir2": {"isomer_shift_mm_per_s": 1.26, "quadrupole_splitting_mm_per_s": 0.51, "Vzz_1e21_V_per_m2": 3.34, "asymmetry": 0, "Vzz_axis": "along c", "contact_hyperfine_field_T": null}}, "mean_isomer_shift_mm_per_s": 0.97}, "ground_state": {"method": "r²SCAN", "program": "dft", "energy_above_hull_meV_per_atom": 12, "magnetic_order": "antiferromagnetic"}, "notes_on_the_results": {"notes": ["The parameters are for atoms at rest. Velocities are for the γ ray of 73 keV. The splitting has the sign of eQVzz, for the ground level's tabulated quadrupole moment Q of +751 mb (Stone, IAEA, INDC(NDS)-0833, 2021). A site's number counts its element's sites in the structure's order.", "At Ir1 the calculation gives a contact hyperfine field of size 48.7 to 58.5 T.", "At Ir2 the calculation gives a contact hyperfine field of zero.", "By Löwdin's projections in the DFT code, Ir1's d orbitals hold 8.05 electrons, and dxy + dx²−y² − (dxz + dyz)/2 − dz² is −0.03, with z along the axis of Vzz; Ir2's d orbitals hold 8.04 electrons, and dxy + dx²−y² − (dxz + dyz)/2 − dz² is +0.03, with z along the axis of Vzz. These counts move charge from anions to cations, so they compare only between sites with like neighbours, and to about 0.03 electron. A positive imbalance makes Vzz more positive, but uneven p orbitals, which aren't counted, often outweigh it.", "The isomer shift is against Ir metal, from the density at the nucleus by a straight line that is fitted to the measured shifts of 7 sites. So few sites make the known error itself unsure, and five of them are complex ions, which we calculated in salts of our own choice."]}, "run_times": {"this_property": ["r²SCAN single point with electric field gradients (32 atoms, 216 k-points, spin-polarised): 89 s on 16 vCPUs (AMD EPYC).", "r²SCAN single point with electric field gradients on a coarser k-mesh as a check (32 atoms, 128 k-points, spin-polarised): 3.8 min on 4 vCPUs (Intel Xeon).", "r²SCAN single point (32 atoms, 256 k-points, spin-polarised): 3.5 min on 16 vCPUs (AMD EPYC).", "Together these used 95 vCPU-minutes."]}}